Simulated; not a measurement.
{"formula": "AgIn5O8", "space_group": "F-43m", "property": "relaxed structure and formation energy", "method": {"name": "r²SCAN", "program": "dft", "known_error": "On oxides and halides in our tests, it missed measured formation enthalpies by 0.07 eV per atom and volumes by 1% on average. Its competing phases and elements may have used any of our builds. Put on one zero, their energies agreed within 0.13 meV per atom in nine of ten, but about one magnetic run in fifty ended in another state."}, "notes": ["A learned potential took the relaxation's first steps, and DFT finished it. No distortion of lower symmetry was looked for, except any that an order of spins or orbitals brings, so the crystal may be unstable against one.", "The hull is built from a list of measured and predicted phases of these elements, in the same method. Most of those were relaxed by a learned potential and then loosely by DFT, which in a few left the potential's cell as it was.", "In our tests the cohesive energies of 22 transition metals missed by 0.4 eV per atom on average, and a compound carries its elements' errors in proportion.", "A label such as In1 counts that element's sites, in the structure's order.", "The formation energy is relative to fcc Ag, tetragonal In and O₂ molecules.", "Our list of phases has no other structure of this formula, so none was compared.", "r²SCAN puts Cu's and Ag's filled d levels too high, so such a compound's gap is typically 0.8 to 1.5 eV too narrow, and can close."], "caution": "Some of these results are doubtful; see the notes after them.", "values": {"formation_energy_eV_per_atom": -1.564, "energy_above_hull_meV_per_atom": 113, "cohesive_energy_eV_per_atom": 4.25, "band_gap_eV": 0.0, "states_at_fermi_level_per_eV_per_atom": 0.14, "unenhanced_sommerfeld_coefficient_mJ_per_K2_per_mol_of_atoms": 0.32, "density_g_per_cm3": 6.92, "volume_Å3_per_atom": 13.88, "magnetic_order": "none", "dimensions_of_bonding": 3, "is_polar": false, "nearest_neighbours_Å": {"In–O": 2.14, "Ag–O": 2.24}, "neighbours": {"Ag": "4 O at 2.24 Å [AgO₄ tetrahedron]", "In1": "4 O at 2.14 Å [InO₄ tetrahedron]", "In2": "6 O (3 at 2.14 and 3 at 2.24 Å) [InO₆ octahedron, angles 83 to 96°]", "O1": "4 In (1 at 2.14 and 3 at 2.24 Å)", "O2": "3 In at 2.14 Å and 1 Ag at 2.24 Å"}, "shortest_distances_of_other_pairs_Å": {"In–In": 3.19, "Ag–In": 3.81}, "lowest_mixture_of_other_formulas": [{"formula": "In2O3", "space_group": "Ia-3", "share_of_atoms": 0.714, "formation_energy_eV_per_atom": -1.851, "structure_is_from": "the Materials Project"}, {"formula": "AgInO2", "space_group": "P6_3/mmc", "share_of_atoms": 0.286, "formation_energy_eV_per_atom": -1.243, "structure_is_from": "the Materials Project"}], "energy_above_that_mixture_meV_per_atom": 113}, "structure": {"cell": {"a": 9.195}, "sites": [["Ag", "4a", 0, 0, 0], ["In", "4c", 0.25, 0.25, 0.25], ["In", "16e", 0.6274, 0.6274, 0.6274], ["O", "16e", 0.3841, 0.3841, 0.3841], ["O", "16e", 0.8594, 0.8594, 0.8594]], "relaxed_in": "r²SCAN", "before_relaxation": {"source": "a calculated one from the Alexandria database", "space_group": "F-43m", "cell": {"a": 9.327}, "sites": [["Ag", "4a", 0, 0, 0], ["In", "4c", 0.25, 0.25, 0.25], ["In", "16e", 0.6275, 0.6275, 0.6275], ["O", "16e", 0.3843, 0.3843, 0.3843], ["O", "16e", 0.8599, 0.8599, 0.8599]]}}, "notes_on_the_results": {"notes": ["The states at the Fermi level are averaged over about 0.1 eV. Its bands overlap so little that this average may be what gives it most of them, so they and the Sommerfeld coefficient are only rough.", "Through its 4 O, Ag shares corners with 12 In. Through its 4 O, In1 shares corners with 12 In (In–O–In 121°). Through its 6 O, In2 shares edges with 6 In, and corners with 3 Ag and 3 In (In–O–In 121°).", "No lower state came from starting with parallel spins.", "Any gap is under 0.05 eV, as the valence and conduction bands touch or nearly do."]}, "run_times": {"relaxation_and_ground_state": ["The learned potential PET-MAD, first guess at the structure, which DFT may not use (14 atoms): 11 s on 4 vCPUs (AMD EPYC).", "r²SCAN single point, 5 runs (14 atoms): from 8 s (5×5×5 k-mesh, light settings) to 17 s (8×8×8 k-mesh) on 4 vCPUs (AMD EPYC), summing to 60 s.", "r²SCAN relaxation (14 atoms, 6×6×6 k-mesh, 5 steps): 14 s on 4 vCPUs (AMD EPYC).", "r²SCAN single point with band energies, 2 runs (14 atoms, 6×6×6 k-mesh): 16 s (bands at 22 k-points) and 24 s (bands at 51 k-points) on 4 vCPUs (AMD EPYC).", "r²SCAN single point with band energies (14 atoms, 6×6×6 k-mesh, bands at 147 k-points): 14 s on 16 vCPUs (AMD EPYC).", "Together these used 12 vCPU-minutes."]}}